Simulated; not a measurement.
{"material": "amorphous Hf₀.₉Si₀.₁O₂ on monolayer WSe₂", "family": "amorphous insulators on monolayer channels", "design": {"channel": "WSe2", "host": "Hf", "guest": "Si", "share": 0.1, "nitrogen": 0}, "what": "one periodic stack of amorphous Hf₀.₉Si₀.₁O₂ and monolayer WSe₂, with two interfaces", "formula": "Hf36W12H8O84Se24Si4", "method": "A stack is periodic, with one perfect trigonal prismatic sheet of 12 formula units between the two faces of a film of the insulator. The film was melted and quenched alone by the learned potential PET-MAD, with every mass set to 25 u, and four hydrogens on each face, which extra anions balance (two H₂O in an oxide). Restraints kept it within 21 Å, the anions apart, and each hydrogen on an anion near its face. That potential, with D3's dispersion, laid the sheet on the film and set the stack's height. Then r²SCAN+rVV10 relaxed its atoms for up to about eight steps at Γ, and r²SCAN at one other k-point lined up the sheet and the film's middle by the potentials at their atoms. The insulator's edges are medians over 6 cells of the glass alone, which PET-MAD quenched and r²SCAN relaxed. They are from PBE0 with 1/ε∞ of exact exchange, in one snapshot of PET-MAD's zero-point and 300 K vibrations. The sheet is cut from the 2H crystal, as r²SCAN+rVV10 relaxes that. Its edges are the free sheet's in HSE06, each moved as spin–orbit coupling moves r²SCAN's. The code is our DFT code, but for the crystal, the spin–orbit shifts and the glass's ε∞, which are VASP's.", "check_against_measurements": {"summary": "This method failed its check, against 20 barriers for holes by photoemission on MoS₂ and WS₂ of one or more layers. A change of insulator was 1.31 eV off (root mean square), where 0.5 was allowed and predicting no change gives 1.28. The values were 1.0 eV off, and the worst, one each of TiO₂ and ZnO, 2.5 eV. Three changes of channel on silica were 0.95 eV off, against 0.57. Six conduction edges by internal photoemission were from 0.4 eV too low to 1.4 eV too high. These figures are from before hydrogen was tethered to the anions in the melt. The channel's gap, which the barrier for electrons subtracts, is unchecked, as are the density, the permittivity and the bonds.", "properties": {}}, "caveats": ["The barriers rest on the dipoles of the film's faces, which the potential and the assumed amount of hydrogen set, and the standard errors leave that out. The potential feels no long-range field, and nothing keeps a film unpolarised. So a stack's barriers are for the film's middle, between faces whose own can differ by 2 eV. An insulator that is grown on a sheet may meet it quite differently, and its screening of the sheet's gap isn't included.", "A stack has a gap if r²SCAN gives it over 0.3 eV at its one k-point. The others are averaged in, and the mean is unsound if they are the majority.", "By our own rule, a cell is partly crystallised if its cations' strongest Bragg peak is over half a perfect crystal's. Glassy ones have 0.15 to 0.4 of it, and some lie between.", "The hybrid's gaps of these glasses can miss those of real films by about 2 eV either way. Silica's is 9.9 eV against a measured 8.9 (Afanas'ev and Stesmans, 2000).", "The quick quench leaves defects in some films, such as molecules of water, or silicon with under four anions."], "this_stack": {"electron_barrier_ev": 2.157, "hole_barrier_ev": 2.558, "r2scan_gap_at_one_k_point_ev": 2.27}, "mean_of_all_stacks": {"electron_barrier_ev": 1.733, "hole_barrier_ev": 2.984, "percent_with_a_gap": 100.0}, "partly_crystallised": false, "strongest_bragg_peak_of_the_cations": 0.363, "closest_pair_across_without_hydrogen": {"atoms": "Se–O", "angstrom": 3.02}, "hydrogens_on_no_anion": 0, "quench_ps": 13.8, "structure_from_learned_potential": {"lattice_angstrom": [[11.424, 0.0, 0.0], [-5.712, 9.894, 0.0], [0.0, 0.0, 24.273]], "sites_fractional": [["W", 0.1782, 0.6808, 0.0613], ["Se", 0.8447, 0.3474, 0.9924], ["Se", 0.8468, 0.3497, 0.1298], ["W", 0.3452, 0.0147, 0.0611], ["Se", 0.0124, 0.6811, 0.9923], ["Se", 0.0115, 0.6812, 0.1295], ["W", 0.1778, 0.1798, 0.0601], ["Se", 0.8451, 0.8481, 0.9929], ["Se", 0.8466, 0.8476, 0.1303], ["W", 0.3445, 0.5142, 0.0614], ["Se", 0.0111, 0.1806, 0.9922], ["Se", 0.014, 0.1826, 0.1296], ["W", 0.5117, 0.8489, 0.0633], ["Se", 0.1797, 0.5155, 0.992], ["Se", 0.1784, 0.5142, 0.13], ["W", 0.512, 0.3474, 0.0607], ["Se", 0.1789, 0.0137, 0.9917], ["Se", 0.1785, 0.0147, 0.1294], ["W", 0.6798, 0.6818, 0.0618], ["Se", 0.3456, 0.349, 0.9925], ["Se", 0.3438, 0.345, 0.1281], ["W", 0.8472, 0.0147, 0.0621], ["Se", 0.5127, 0.6838, 0.9949], ["Se", 0.5116, 0.68, 0.1304], ["W", 0.6791, 0.1833, 0.0622], ["Se", 0.3463, 0.8477, 0.9934], ["Se", 0.3433, 0.848, 0.1305], ["W", 0.8455, 0.5148, 0.0608], ["Se", 0.5129, 0.1811, 0.9928], ["Se", 0.5109, 0.1815, 0.1299], ["W", 0.0121, 0.8478, 0.0608], ["Se", 0.6786, 0.5158, 0.9924], ["Se", 0.678, 0.5134, 0.1295], ["W", 0.0123, 0.3483, 0.0608], ["Se", 0.6803, 0.0166, 0.9957], ["Se", 0.6802, 0.0164, 0.1309], ["Hf", 0.4271, 0.1396, 0.3324], ["O", 0.2686, 0.5499, 0.8028], ["O", 0.1486, 0.4897, 0.4885], ["Hf", 0.4965, 0.4518, 0.8368], ["O", 0.2691, 0.2364, 0.6604], ["Hf", 0.2664, 0.4493, 0.7295], ["O", 0.6004, 0.1216, 0.5608], ["O", 0.3007, 0.5801, 0.5807], ["O", 0.779, 0.3252, 0.6466], ["O", 0.4183, 0.7184, 0.46], ["Hf", 0.3208, 0.4027, 0.6004], ["O", 0.2883, 0.828, 0.7424], ["O", 0.456, 0.0095, 0.653], ["Hf", 0.8517, 0.8278, 0.4236], ["Hf", 0.5307, 0.6805, 0.4108], ["Si", 0.5352, 0.9881, 0.5993], ["O", 0.4184, 0.1027, 0.8615], ["O", 0.4492, 0.5138, 0.3619], ["O", 0.3421, 0.1202, 0.7464], ["O", 0.1489, 0.2519, 0.5571], ["O", 0.1852, 0.7234, 0.36], ["O", 0.2258, 0.5693, 0.2874], ["O", 0.9114, 0.1206, 0.6366], ["O", 0.7372, 0.6558, 0.7686], ["O", 0.1623, 0.3959, 0.6488], ["O", 0.4202, 0.9928, 0.3963], ["O", 0.9662, 0.4892, 0.8183], ["O", 0.4983, 0.789, 0.3453], ["Hf", 0.8513, 0.0924, 0.4521], ["O", 0.9151, 0.844, 0.6366], ["O", 0.6956, 0.1397, 0.4405], ["O", 0.9758, 0.4742, 0.3338], ["Hf", 0.4945, 0.8931, 0.7168], ["O", 0.1249, 0.9756, 0.8027], ["Hf", 0.4016, 0.701, 0.8504], ["O", 0.6196, 0.9448, 0.6428], ["Hf", 0.6136, 0.1969, 0.8256], ["O", 0.2999, 0.0446, 0.5824], ["Si", 0.698, 0.3369, 0.6973], ["O", 0.4615, 0.4715, 0.7605], ["O", 0.5316, 0.5283, 0.4627], ["Hf", 0.8282, 0.531, 0.7964], ["O", 0.0624, 0.9569, 0.5525], ["O", 0.2155, 0.0494, 0.4549], ["O", 0.468, 0.849, 0.5622], ["O", 0.1928, 0.492, 0.3827], ["O", 0.5013, 0.5669, 0.5654], ["O", 0.6432, 0.398, 0.8406], ["Hf", 0.8599, 0.8186, 0.5568], ["Hf", 0.6194, 0.5615, 0.6983], ["O", 0.6909, 0.902, 0.4156], ["Hf", 0.9153, 0.8311, 0.796], ["O", 0.7764, 0.4475, 0.5425], ["O", 0.0388, 0.6703, 0.6584], ["O", 0.864, 0.9428, 0.4928], ["Si", 0.1378, 0.5722, 0.3396], ["O", 0.3989, 0.4487, 0.2431], ["O", 0.1903, 0.2914, 0.4435], ["O", 0.2636, 0.7716, 0.8457], ["O", 0.14, 0.5348, 0.7196], ["Hf", 0.1749, 0.6028, 0.6404], ["O", 0.6942, 0.5516, 0.6157], ["Hf", 0.5147, 0.7199, 0.6127], ["O", 0.5109, 0.0284, 0.7811], ["O", 0.8686, 0.678, 0.8608], ["Hf", 0.1353, 0.6368, 0.7853], ["Hf", 0.697, 0.9636, 0.8187], ["O", 0.2186, 0.7591, 0.5848], ["O", 0.959, 0.6932, 0.5612], ["O", 0.5141, 0.0292, 0.2993], ["O", 0.6394, 0.315, 0.3584], ["O", 0.5151, 0.7923, 0.7872], ["O", 0.7111, 0.8363, 0.5855], ["O", 0.7613, 0.1404, 0.3418], ["Hf", 0.7141, 0.2643, 0.5066], ["Hf", 0.2969, 0.445, 0.3089], ["O", 0.5541, 0.8804, 0.8847], ["O", 0.007, 0.4658, 0.5945], ["O", 0.3352, 0.2833, 0.86], ["O", 0.1742, 0.2563, 0.3226], ["O", 0.7033, 0.6722, 0.3856], ["O", 0.8696, 0.2101, 0.5221], ["O", 0.965, 0.0291, 0.3975], ["Hf", 0.9455, 0.625, 0.4817], ["O", 0.9933, 0.7748, 0.4198], ["O", 0.4126, 0.3096, 0.5577], ["O", 0.7338, 0.1401, 0.853], ["O", 0.97, 0.2853, 0.4182], ["O", 0.3829, 0.722, 0.6721], ["Hf", 0.1162, 0.8542, 0.6116], ["Hf", 0.8675, 0.5291, 0.6205], ["O", 0.1774, 0.9748, 0.6768], ["Si", 0.1281, 0.392, 0.4376], ["Hf", 0.2996, 0.9609, 0.7978], ["O", 0.7112, 0.9836, 0.737], ["O", 0.7185, 0.2952, 0.7585], ["O", 0.8272, 0.9116, 0.8404], ["Hf", 0.1481, 0.0976, 0.7324], ["O", 0.4253, 0.2141, 0.2616], ["O", 0.1681, 0.2696, 0.7608], ["O", 0.7802, 0.5052, 0.7078], ["Hf", 0.1696, 0.1478, 0.3872], ["Hf", 0.2119, 0.8774, 0.4086], ["O", 0.3902, 0.261, 0.3825], ["O", 0.5873, 0.3336, 0.472], ["O", 0.5486, 0.3095, 0.6824], ["Hf", 0.9999, 0.2787, 0.5911], ["Hf", 0.5969, 0.4751, 0.5341], ["O", 0.4258, 0.5139, 0.6665], ["Hf", 0.8053, 0.9359, 0.6681], ["Hf", 0.2277, 0.1273, 0.5299], ["Hf", 0.8235, 0.3244, 0.3739], ["O", 0.9437, 0.9635, 0.7322], ["Hf", 0.2833, 0.6871, 0.5168], ["Hf", 0.3725, 0.1373, 0.6587], ["O", 0.4874, 0.5928, 0.8765], ["O", 0.0015, 0.7093, 0.7746], ["O", 0.1577, 0.7403, 0.4757], ["Hf", 0.561, 0.4222, 0.4023], ["Hf", 0.593, 0.992, 0.3737], ["O", 0.2216, 0.013, 0.3478], ["O", 0.6392, 0.7388, 0.6822], ["O", 0.8573, 0.4405, 0.4444], ["O", 0.7925, 0.6772, 0.4904], ["H", 0.4574, 0.5242, 0.2201], ["H", 0.576, 0.0674, 0.2689], ["H", 0.4186, 0.2897, 0.2473], ["H", 0.4164, 0.7559, 0.3238], ["H", 0.5766, 0.9281, 0.9194], ["H", 0.8059, 0.6665, 0.8897], ["H", 0.3785, 0.16, 0.8698], ["H", 0.2498, 0.2538, 0.8416]]}, "structure_after_r2scan": {"lattice_angstrom": [[11.424, 0.0, 0.0], [-5.712, 9.894, 0.0], [0.0, 0.0, 24.273]], "sites_fractional": [["W", 0.2714, 0.7508, 0.058], ["Se", 0.9398, 0.4185, 0.9878], ["Se", 0.9409, 0.4178, 0.1257], ["W", 0.4392, 0.0871, 0.0584], ["Se", 0.1062, 0.7517, 0.9885], ["Se", 0.1058, 0.7509, 0.1269], ["W", 0.2718, 0.2506, 0.0569], ["Se", 0.9402, 0.9177, 0.9887], ["Se", 0.9402, 0.9191, 0.1265], ["W", 0.4407, 0.5862, 0.0564], ["Se", 0.1062, 0.251, 0.9876], ["Se", 0.1066, 0.2525, 0.1259], ["W", 0.6065, 0.9183, 0.0579], ["Se", 0.2744, 0.5874, 0.9875], ["Se", 0.2733, 0.5838, 0.1257], ["W", 0.6084, 0.4177, 0.0569], ["Se", 0.2721, 0.0842, 0.9888], ["Se", 0.272, 0.0859, 0.1269], ["W", 0.7737, 0.7518, 0.058], ["Se", 0.4407, 0.4176, 0.9884], ["Se", 0.4417, 0.4187, 0.1238], ["W", 0.9402, 0.0852, 0.0572], ["Se", 0.6089, 0.7522, 0.989], ["Se", 0.606, 0.7512, 0.1264], ["W", 0.7734, 0.2514, 0.0569], ["Se", 0.4367, 0.9202, 0.991], ["Se", 0.439, 0.9186, 0.1268], ["W", 0.9407, 0.585, 0.0574], ["Se", 0.6061, 0.2503, 0.9881], ["Se", 0.6082, 0.2525, 0.1265], ["W", 0.1066, 0.9179, 0.0579], ["Se", 0.774, 0.5853, 0.989], ["Se", 0.7736, 0.5842, 0.1263], ["W", 0.107, 0.4183, 0.0564], ["Se", 0.7732, 0.0842, 0.9884], ["Se", 0.7737, 0.0854, 0.1261], ["Hf", 0.3977, 0.1107, 0.3364], ["O", 0.2523, 0.541, 0.8029], ["O", 0.1261, 0.466, 0.4913], ["Hf", 0.4723, 0.4368, 0.8384], ["O", 0.2471, 0.2241, 0.6618], ["Hf", 0.2459, 0.4376, 0.7301], ["O", 0.5702, 0.1064, 0.5646], ["O", 0.2774, 0.5651, 0.582], ["O", 0.7576, 0.3111, 0.6459], ["O", 0.3893, 0.7017, 0.4597], ["Hf", 0.297, 0.3873, 0.6014], ["O", 0.2659, 0.8137, 0.7438], ["O", 0.424, 0.9882, 0.6542], ["Hf", 0.8149, 0.801, 0.425], ["Hf", 0.4944, 0.6489, 0.4117], ["Si", 0.5059, 0.9697, 0.6009], ["O", 0.3987, 0.0916, 0.8623], ["O", 0.4174, 0.4863, 0.36], ["O", 0.322, 0.1066, 0.7455], ["O", 0.1241, 0.2368, 0.5587], ["O", 0.1479, 0.6936, 0.361], ["O", 0.1937, 0.5409, 0.2887], ["O", 0.8871, 0.106, 0.6361], ["O", 0.722, 0.6477, 0.766], ["O", 0.1386, 0.3823, 0.6495], ["O", 0.3836, 0.9603, 0.3993], ["O", 0.944, 0.4761, 0.8193], ["O", 0.4645, 0.7602, 0.3464], ["Hf", 0.8191, 0.0696, 0.4504], ["O", 0.8909, 0.8281, 0.6372], ["O", 0.6549, 0.1077, 0.4477], ["O", 0.9446, 0.4417, 0.335], ["Hf", 0.4717, 0.8775, 0.7182], ["O", 0.1056, 0.9639, 0.8027], ["Hf", 0.3838, 0.6899, 0.8517], ["O", 0.5935, 0.9299, 0.644], ["Hf", 0.5927, 0.1854, 0.8256], ["O", 0.2731, 0.0289, 0.5818], ["Si", 0.6766, 0.3227, 0.6969], ["O", 0.4425, 0.4606, 0.7617], ["O", 0.491, 0.4979, 0.4628], ["Hf", 0.8079, 0.519, 0.7963], ["O", 0.035, 0.9437, 0.5532], ["O", 0.1848, 0.0231, 0.4563], ["O", 0.4427, 0.8328, 0.5627], ["O", 0.1646, 0.4667, 0.3849], ["O", 0.4774, 0.5518, 0.565], ["O", 0.6214, 0.3873, 0.8401], ["Hf", 0.8325, 0.8021, 0.5579], ["Hf", 0.5985, 0.5498, 0.699], ["O", 0.6552, 0.8638, 0.418], ["Hf", 0.8976, 0.82, 0.7951], ["O", 0.7551, 0.4337, 0.5425], ["O", 0.016, 0.658, 0.659], ["O", 0.8348, 0.924, 0.4929], ["Si", 0.1067, 0.5436, 0.3412], ["O", 0.3459, 0.3911, 0.2427], ["O", 0.1607, 0.2629, 0.4459], ["O", 0.2455, 0.7601, 0.8472], ["O", 0.1162, 0.521, 0.7209], ["Hf", 0.1518, 0.5898, 0.642], ["O", 0.6719, 0.54, 0.615], ["Hf", 0.4907, 0.7036, 0.6135], ["O", 0.4903, 0.0174, 0.7807], ["O", 0.8471, 0.6672, 0.8595], ["Hf", 0.1153, 0.624, 0.7873], ["Hf", 0.6807, 0.9534, 0.8188], ["O", 0.1942, 0.7444, 0.5849], ["O", 0.9347, 0.6798, 0.5614], ["O", 0.5022, 0.013, 0.306], ["O", 0.6104, 0.2862, 0.3606], ["O", 0.4966, 0.7815, 0.7883], ["O", 0.6865, 0.8232, 0.5865], ["O", 0.7422, 0.1033, 0.3579], ["Hf", 0.6889, 0.2431, 0.51], ["Hf", 0.2615, 0.4135, 0.309], ["O", 0.5417, 0.8686, 0.885], ["O", 0.985, 0.4546, 0.5946], ["O", 0.3096, 0.2709, 0.8618], ["O", 0.1368, 0.2277, 0.3257], ["O", 0.6683, 0.6366, 0.3884], ["O", 0.843, 0.1942, 0.5232], ["O", 0.9326, 0.0009, 0.3979], ["Hf", 0.9122, 0.6004, 0.484], ["O", 0.9586, 0.7493, 0.4223], ["O", 0.3878, 0.2924, 0.5595], ["O", 0.7139, 0.1293, 0.852], ["O", 0.9436, 0.2642, 0.4218], ["O", 0.3591, 0.7051, 0.6735], ["Hf", 0.0919, 0.8416, 0.6122], ["Hf", 0.8457, 0.5172, 0.6209], ["O", 0.1543, 0.9638, 0.6766], ["Si", 0.1024, 0.3676, 0.4404], ["Hf", 0.2802, 0.9495, 0.7984], ["O", 0.6908, 0.9702, 0.7371], ["O", 0.6967, 0.2827, 0.7583], ["O", 0.8094, 0.8998, 0.8401], ["Hf", 0.1285, 0.0869, 0.733], ["O", 0.3919, 0.1728, 0.2635], ["O", 0.1488, 0.2594, 0.7621], ["O", 0.7583, 0.4909, 0.707], ["Hf", 0.1371, 0.1183, 0.3883], ["Hf", 0.175, 0.8477, 0.4101], ["O", 0.3603, 0.235, 0.3831], ["O", 0.5639, 0.3174, 0.4732], ["O", 0.5274, 0.2952, 0.6812], ["Hf", 0.9766, 0.2657, 0.5917], ["Hf", 0.5716, 0.4587, 0.5344], ["O", 0.4044, 0.5, 0.6666], ["Hf", 0.7823, 0.9232, 0.6692], ["Hf", 0.1997, 0.1108, 0.5298], ["Hf", 0.7946, 0.2982, 0.3774], ["O", 0.9241, 0.953, 0.7318], ["Hf", 0.2566, 0.6683, 0.5182], ["Hf", 0.3504, 0.1244, 0.6578], ["O", 0.4704, 0.5827, 0.8773], ["O", 0.9826, 0.6959, 0.7745], ["O", 0.1234, 0.7108, 0.4765], ["Hf", 0.5325, 0.3985, 0.4029], ["Hf", 0.5565, 0.9572, 0.3806], ["O", 0.1897, 0.9853, 0.3497], ["O", 0.6154, 0.7256, 0.6825], ["O", 0.8299, 0.4164, 0.4451], ["O", 0.7571, 0.6545, 0.4929], ["H", 0.4189, 0.4539, 0.2199], ["H", 0.5656, 0.051, 0.2761], ["H", 0.3673, 0.2366, 0.2487], ["H", 0.3866, 0.7296, 0.3226], ["H", 0.5692, 0.9181, 0.9189], ["H", 0.7819, 0.6581, 0.8867], ["H", 0.3564, 0.146, 0.8717], ["H", 0.2225, 0.2412, 0.8447]]}, "definitions": "The barrier for holes is the channel's valence edge less the insulator's, and that for electrons is the insulator's conduction edge less the channel's. By our own rule, the glass's valence edge passes over one filled level for every 20 anions, which in oxides usually puts it 0.2 to 0.7 eV under the highest, and with nitrogen can put it further. Its conduction edge passes over up to as many empty levels that are spread over fewer than ten atoms.", "run_times": ["r²SCAN and HSE06 on the channel in our DFT code, 2 runs (3 to 12 atoms): 24 to 45 s each on 16 vCPUs (AMD EPYC, Intel Xeon).", "melt, quench and vibrations of the glass with PET-MAD, 6 runs (99 atoms): 1,576 to 2,757 s each on 4 vCPUs (AMD EPYC).", "r²SCAN relaxation of the glass in our DFT code, 6 runs (99 atoms): 158 to 299 s each on 16 vCPUs (AMD EPYC, Intel Xeon).", "levels of the glass in our DFT code, once with HSE06 and twice with dielectric-dependent PBE0, 6 runs (99 atoms): 419 to 753 s each on 16 vCPUs (AMD EPYC, Intel Xeon).", "melt and quench of the film with PET-MAD, 16 runs (132 atoms): 830 to 1,833 s each on 4 vCPUs (AMD EPYC, Intel Xeon).", "relaxation of the sheet on the film with PET-MAD and D3, 16 runs (168 atoms): 453 to 750 s each on 4 vCPUs (AMD EPYC).", "r²SCAN+rVV10 relaxation of the stack in our DFT code, 16 runs (168 atoms): 106 to 596 s each on 16 vCPUs (AMD EPYC, Intel Xeon)."]}